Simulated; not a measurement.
{"material": "amorphous Sb₄₇Se₃₃Te₂₀", "family": "selector and phase-change alloys", "design": {"base": "Sb", "second": "Te", "second_percent": 20, "third": "Se", "third_percent": 33, "fourth": null, "fourth_percent": 0}, "nominal_atomic_percent": {"Sb": 47.0, "Se": 33.0, "Te": 20.0}, "method": "A learned potential (a NEP) cooled 6 melts of about 100 atoms (starting temperature 1200 K) at 0.7 to 2.1 K/ps, under 0.3 GPa, and another, PET-MAD, annealed them. r²SCAN+rVV10 then relaxed each glass's atoms and volume at 0 K. The melts were cooled under a load, which was chosen to bring six trial glasses near their measured densities. So fast a quench leaves more disorder than a real glass has, and the composition may really crystallise or unmix. The cells were relaxed in r²SCAN+rVV10 at one k-point, without spin, first by VASP and then more tightly by our DFT code, which moved a cell's atoms by up to 0.96 Å. The density, the neighbours, the spectrum and HSE06's levels are our DFT code's, of the cells as it left them. The moduli, the formation energy and any dielectric constant are VASP's, of the cells as VASP had left them. A cell counts as relaxed if no force is over 0.15 eV/Å. A learned potential proposes how the ions follow a strain or a field, and directions in which it slides are pinned. That can leave one cell's modulus a fifth too high. The moduli are Voigt's averages, an upper bound. Neighbours are counted within 0.4 Å of the sum of their covalent radii but not across four-membered rings, and their means are over the atoms. The mean bond length averages each kind of bond's median. The formation energy is from the elements' crystals and molecules, whose runs had their own cutoff and k-meshes, with no correction. The electrons' responses are plain r²SCAN's. The spectrum is our DFT code's, of independent electrons on a 2×2×2 mesh, with the empty bands raised by HSE06's shift. Tauc's line is fitted where α is 100,000 to 400,000 per cm. The index is at 1550 nm, from that spectrum alone. The index leaves out the defects' absorption, below the Tauc gap or under 0.25 eV in r²SCAN. From that cut up to the foot of the range of Tauc's fit, or to 0.2 eV above the cut if that is higher, ε₂ is capped by a curve of Tauc's form, (1 − cut/E)², which is scaled to meet the spectrum there, so that ε₂ falls to zero with no step. That shape is a choice. The index's standard error holds the cut and the cap still. A nearly gapless cell's index can be a fifth from the others'. In plain r²SCAN the mean gap of the cells is 0.70 eV at Γ, but 0.55 eV on the spectrum's mesh, so a gap at Γ can overstate a cell's band gap.", "check_against_measurements": {"summary": "Against measurements on chalcogenide films and glasses, this method's mean error, and its root-mean-square error in a change, were: density 3% low and 4% (32 cases, and 1 with no value); Young's modulus 14% low and 20% (32 cases); index 7% high and 11% (18 cases); dielectric constant κ 4% high and 24% (8 cases, and 2 with no value); Tauc gap 22% low and 29% (27 cases). Over amorphous materials of all sorts, they were 1% high and 2% for 50 bond lengths, and 1% high and 13% for 53 coordination numbers. Between like materials the Tauc gap did no better than predicting no change. There were too few cases to judge dielectric constant κ. No formation energy or thermal conductivity was compared. The check didn't have the cap on the spectrum, or our DFT code's relaxation, spectra and levels, so the errors with those are untested.", "properties": {"density": {"bar": "met", "least_change_taken_as_resolved": "10%"}, "Young's modulus": {"bar": "missed, with an error in a change of 20%, against a bar of 13% and 44% for predicting no change", "least_change_taken_as_resolved": "22%"}, "refractive index": {"bar": "missed, with an error in a change of 11%, against a bar of 3.5% and 22% for predicting no change", "least_change_taken_as_resolved": "13%"}, "mean bond length": {"bar": "missed, with an error in a change of 2.7% among films, against a bar of 2% and 22% for predicting no change", "least_change_taken_as_resolved": "4%"}, "mean coordination number": {"bar": "missed, with an error in a change of 13% (15% among films), against a bar of 10% and 69% for predicting no change", "least_change_taken_as_resolved": "17%"}}, "failed": {"Tauc gap, between like materials": "an error in a change of 29%, against a bar of 9% and 24% for predicting no change"}}, "density_g_per_cm3": {"mean": 5.603, "standard_error": 0.026, "cells": 6}, "youngs_modulus_gpa": null, "refractive_index": {"mean": 4.123, "standard_error": 0.059, "cells": 6}, "static_dielectric_constant": {"mean": 44.133, "standard_error": 9.857, "cells": 2}, "tauc_gap_ev": {"mean": 0.873, "standard_error": 0.041, "cells": 6}, "mean_coordination": {"mean": 2.593, "standard_error": 0.018, "cells": 6}, "mean_bond_length_angstrom": {"mean": 2.757, "standard_error": 0.001, "cells": 6}, "formation_energy_ev_per_atom": {"mean": -0.092, "standard_error": 0.001, "cells": 6}, "reuss_lower_bound_on_youngs_modulus_gpa": null, "neighbours": {"Sb": {"Sb": {"number": 0.78, "median_distance_angstrom": 2.927}, "Se": {"number": 1.472, "median_distance_angstrom": 2.644}, "Te": {"number": 0.897, "median_distance_angstrom": 2.867}}, "Se": {"Sb": {"number": 2.096, "median_distance_angstrom": 2.644}}, "Te": {"Sb": {"number": 2.108, "median_distance_angstrom": 2.867}}}, "spectrum": {"note": "Near and below the gap it includes the defect states that so fast a quench leaves. There one cell's transition can dominate, and so coarse a mesh can exaggerate it.", "photon_energy_ev": [0.4, 0.9, 1.4, 1.9, 2.4, 2.9, 3.4, 3.9], "epsilon_2": [0.0, 1.333, 6.728, 13.308, 17.852, 18.785, 17.138, 14.558]}, "each_cells_hse06_gap_between_levels_at_gamma_ev": [0.729, 0.947, 1.089, 0.989, 0.889, 1.081], "hse06_shift_of_the_spectrum_ev": 0.284, "each_cells_refractive_index": [4.251, 4.127, 3.949, 4.313, 4.1, 3.983], "notes_on_the_results": {"why_null": "Values of youngs_modulus_gpa and reuss_lower_bound_on_youngs_modulus_gpa that aren't known to be sound are left out.", "remarks": ["1 of the 6 melts showed Bragg peaks at first, and ended amorphous only when cooled again, faster.", "Cell 1 gave no response to a field. The electrons didn't reach self-consistency.", "Cell 2 gave no response to a field. As VASP had left it, its gap in r²SCAN is under 0.25 eV, which is too narrow for a finite field.", "HSE06's highest filled and lowest empty levels at Γ may be a defect's.", "HSE06's shift is how much further apart it puts the six levels on each side of the gap, on average, than r²SCAN does.", "Tauc's line is fitted to the cells' mean r²SCAN spectrum of independent electrons, raised by HSE06's shift, where α is 100,000 to 400,000 cm⁻¹.", "The cells that have a spectrum have a mean density of 5.603 g/cm³.", "The index depends on the place and the shape of its cut. With a linear ramp from 0.2 eV below the cut to 0.2 eV above it, in place of the cap, it would be 4.178."]}, "run_times": ["melt and quench on a learned NEP in LAMMPS, and an anneal on PET-MAD-S 1.6, 6 runs (98 to 102 atoms): 915 to 1,440 s each on 4 vCPUs (AMD EPYC).", "r²SCAN+rVV10 relaxation in our DFT code, 6 runs (98 to 102 atoms): 97 to 275 s each on 8 vCPUs (AMD EPYC, Intel Xeon).", "r²SCAN optical spectrum and HSE06 levels in our DFT code, 6 runs (98 to 102 atoms): 148 to 280 s each on 16 vCPUs (AMD EPYC, Intel Xeon)."]}